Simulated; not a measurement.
{"material": "amorphous SiO₂/largely crystalline HfO₂ with an oxide layer of B, at 3.6×10¹⁴ cations/cm²", "family": "thinner and thicker dipole layers between amorphous silica and largely crystalline hafnia", "design": {"dopant": "B", "codopant": null, "share": 50, "cations": 4}, "added_cations_1e14_per_cm2": {"B": 3.63}, "method": "Learned potentials made this structure. NEP89 quenched the two films, and PET-MAD relaxed them, and then, with every mass set to 25 u, melted the middle of the stack at 5000 K, held it at 3200 K for 4.5 ps, cooled it to 1400 K in 9 ps and then to 100 K, and relaxed it. r²SCAN at 500 eV (PAW, Γ point, dipole correction) then relaxed it for up to 12 steps, towards 0.12 eV/Å. Atoms tagged 0 stayed where the potentials put them, and those tagged 2 moved as one body. The undoped stacks' and crystalline oxides' values were calculated beforehand in the DFT code, with the same PAW files. A threshold shift is the vacuum step of a blank, which is the same stack with a layer of HfO₂, less this stack's. The blank's layer has as many cations as this one. What HSE06 adds to the blank is taken from a blank with eight. No cell was tested for whether bonds still join the silica to the hafnia.", "check_against_measurements": "At this dose the method failed its check. With La, Al and Y, mean shifts from the blank were 0.165 V off, where predicting no shift gives 0.166, though the three came out in the measured order. From the stack with no layer, which wasn't the check's zero, they were 0.05 V off. The measured values were interpolated or scaled from other doses, and the other elements and quantities are unchecked at this one. No measured shift was compared for B.", "limits": "There is no silicon channel, gate metal or fixed charge, and the layer was put at the interface by hand. The potentials have no explicit long-range electrostatics. PET-MAD's energies favour large dipoles more than r²SCAN's do, so it probably exaggerates differences between layers. The slab's free faces can set its gap. The melt's height is fixed by an assumed volume for each oxide, which the added thickness mostly repeats.", "note": "This is one small glass. Its step scatters from glass to glass by 0.6 to 1.2 V, depending on the layer, so only the mean of many is a prediction. A state's shares are as the DFT code divides it among the atoms, and another division would give other shares.", "zero_of_the_shifts": "The blank only adds HfO₂ to HfO₂, which should shift nothing, yet its vacuum step lies 0.21 ± 0.05 V from that of the stack with no layer, for an unknown cause. So the zero of these shifts is unsure by about that much, and those from the blank were mostly more negative than the measured ones. This layer's mean shift is negative from the blank and positive from the stack with no layer, so the calculation doesn't show which way it moves a threshold.", "threshold_shift_of_all_cells_V": {"mean": -0.098, "standard_error": 0.08, "cells": 127, "mean_from_the_stack_with_no_layer": 0.111}, "r2SCAN": {"vacuum_step_hafnia_less_silica_eV": -0.682, "slab_gap_eV": 4.065, "highest_filled_state_shares": {"O": 0.93, "Si": 0.0, "Hf": 0.06, "B": 0.0}, "lowest_empty_state_shares": {"O": 0.39, "Si": 0.0, "Hf": 0.6, "B": 0.0}, "threshold_shift_V": -1.31, "largest_force_left_eV_per_angstrom": 0.072, "dopants": {"B": {"effective_coordination_number": 2.97, "oxygen_bond_angstrom": 1.368, "share_of_its_oxygens_on_Si": 0.45, "share_of_its_oxygens_on_Hf": 0.55}}, "Si_O_Si_bridges": 44, "oxygens_on_one_Si": 8, "O_O_bonds": 0}, "structure_from_the_learned_potentials": {"cell_angstrom": [10.5, 10.5, 27.0], "elements": "O O O Si O Si O Si O O O Si Si O Si O Si O O Si O O O Si Si O O O Si Si O Si O Si O Si O Si O Si O O Si O Si O O O O Si O O O O O O O O O O Si O Si O Si O O O O O Si O Hf Hf O Hf O O O O O O Hf O Hf Hf O Hf O Hf O O O O O Hf Hf Hf O O Hf O Hf O O O O Hf Hf O O O Hf O O O Hf O O Hf O O O Hf O O O O O O Hf O Hf O O O Hf O O Hf O O Hf O O B B O O O O O B B", "tags": "1110100110100011111010010000001110010101011001001011010100111100100011102221121221221211112211121112121211212121221211222122212121112122121212211111111111", "positions_angstrom": [[2.446, 5.879, 9.775], [3.204, 2.537, 11.149], [4.577, 0.821, 9.712], [3.048, 6.274, 8.296], [5.576, 5.586, 9.521], [3.704, 4.766, 5.83], [3.866, 1.414, 7.341], [4.731, 1.992, 10.866], [1.51, 8.709, 13.511], [5.513, 8.206, 5.216], [7.625, 2.215, 15.93], [8.765, 9.824, 6.148], [5.03, 0.634, 8.158], [2.208, 0.648, 5.392], [3.188, 9.405, 10.981], [5.264, 1.416, 12.25], [5.616, 7.045, 8.827], [9.623, 8.617, 12.306], [8.935, 1.81, 9.516], [8.962, 6.721, 6.34], [5.927, 5.575, 14.335], [8.94, 5.704, 7.619], [10.147, 10.12, 5.304], [2.227, 6.427, 11.293], [7.987, 1.631, 8.135], [7.657, 6.452, 5.369], [0.04, 3.918, 8.777], [5.44, 9.821, 7.266], [5.764, 9.775, 5.659], [8.961, 4.293, 8.416], [4.796, 9.438, 11.298], [6.27, 8.71, 11.258], [0.973, 1.368, 8.753], [3.611, 1.467, 5.74], [2.461, 5.691, 5.228], [6.739, 6.149, 13.086], [8.666, 0.412, 7.338], [9.166, 9.931, 11.49], [1.766, 6.825, 7.474], [0.965, 10.25, 8.986], [6.324, 6.992, 7.413], [7.975, 4.454, 9.696], [1.936, 1.737, 11.726], [6.371, 1.542, 8.208], [6.106, 6.777, 5.808], [10.236, 9.971, 10.128], [8.414, 3.063, 7.486], [5.112, 5.533, 5.404], [2.376, 9.668, 9.586], [1.471, 6.856, 5.865], [6.385, 8.041, 9.792], [0.74, 6.673, 11.9], [4.819, 0.511, 5.064], [2.952, 5.402, 12.317], [8.879, 8.308, 6.745], [6.681, 5.073, 11.876], [3.632, 4.993, 7.451], [3.628, 3.132, 5.418], [2.917, 7.884, 11.377], [2.417, 0.136, 11.876], [0.275, 7.759, 13.043], [6.302, 7.613, 12.455], [1.202, 9.896, 5.81], [1.726, 8.403, 5.331], [6.502, 4.566, 10.374], [1.096, 9.805, 7.415], [4.09, 7.516, 8.494], [7.354, 10.024, 5.332], [5.697, 3.162, 10.362], [0.6, 2.328, 11.028], [10.494, 2.402, 9.511], [10.402, 6.494, 5.598], [4.269, 9.426, 21.502], [9.526, 9.421, 21.514], [5.416, 0.673, 21.936], [3.536, 9.5, 17.79], [1.501, 1.852, 13.329], [0.49, 2.421, 20.118], [2.336, 9.769, 16.156], [5.741, 5.924, 20.117], [5.412, 4.175, 21.931], [1.246, 5.424, 16.258], [4.265, 5.922, 21.502], [8.272, 2.421, 19.931], [5.878, 0.85, 16.261], [1.607, 0.673, 20.4], [6.961, 4.24, 18.189], [0.479, 0.013, 17.022], [3.917, 6.399, 16.216], [8.122, 5.796, 17.793], [0.492, 9.422, 20.119], [8.267, 5.924, 19.93], [1.897, 0.516, 18.345], [10.158, 2.819, 14.616], [6.371, 0.783, 14.2], [1.602, 7.671, 20.396], [4.683, 4.678, 15.594], [3.309, 2.516, 17.712], [7.161, 7.538, 18.269], [2.976, 0.677, 21.875], [2.068, 10.399, 14.276], [0.169, 7.667, 21.929], [2.635, 5.911, 17.606], [5.411, 7.673, 21.933], [3.324, 4.181, 14.295], [7.129, 0.764, 18.178], [8.23, 0.673, 21.893], [8.726, 0.999, 14.556], [4.266, 2.422, 21.504], [4.065, 4.378, 17.625], [3.015, 5.919, 19.913], [0.1, 0.192, 15.013], [1.603, 4.171, 20.397], [3.02, 9.433, 19.914], [4.053, 0.435, 14.134], [5.747, 9.426, 20.122], [8.223, 2.566, 17.793], [8.28, 6.287, 13.546], [2.972, 4.174, 21.87], [9.524, 2.418, 21.514], [0.487, 5.92, 20.114], [10.215, 7.144, 14.443], [8.226, 7.673, 21.887], [6.857, 4.173, 20.413], [0.169, 4.17, 21.932], [7.556, 9.715, 11.187], [3.019, 2.42, 19.913], [1.973, 2.261, 16.247], [2.973, 7.675, 21.865], [9.716, 9.147, 17.581], [7.77, 9.346, 17.653], [2.258, 7.811, 18.247], [9.521, 5.919, 21.513], [7.91, 10.137, 15.812], [8.226, 4.172, 21.887], [8.276, 9.43, 19.932], [0.563, 3.653, 16.576], [0.173, 0.67, 21.934], [8.518, 6.349, 15.94], [6.861, 0.674, 20.417], [4.398, 0.85, 17.883], [5.746, 2.423, 20.123], [6.856, 7.674, 20.414], [1.674, 3.97, 18.306], [9.156, 0.643, 12.593], [0.724, 2.976, 13.793], [2.504, 4.61, 13.333], [5.438, 9.393, 16.93], [1.169, 4.183, 13.361], [9.967, 1.719, 17.338], [4.878, 2.6, 16.117], [9.44, 4.257, 17.665], [8.989, 6.584, 14.675], [5.201, 0.867, 13.504]]}, "structure_after_r2SCAN": {"cell_angstrom": [10.5, 10.5, 27.0], "elements": "O O O Si O Si O Si O O O Si Si O Si O Si O O Si O O O Si Si O O O Si Si O Si O Si O Si O Si O Si O O Si O Si O O O O Si O O O O O O O O O O Si O Si O Si O O O O O Si O Hf Hf O Hf O O O O O O Hf O Hf Hf O Hf O Hf O O O O O Hf Hf Hf O O Hf O Hf O O O O Hf Hf O O O Hf O O O Hf O O Hf O O O Hf O O O O O O Hf O Hf O O O Hf O O Hf O O Hf O O B B O O O O O B B", "tags": "1110100110100011111010010000001110010101011001001011010100111100100011102221121221221211112211121112121211212121221211222122212121112122121212211111111111", "positions_angstrom": [[2.507, 5.84, 9.765], [3.32, 2.643, 11.034], [4.625, 0.823, 9.724], [3.048, 6.274, 8.296], [5.642, 5.696, 9.6], [3.704, 4.766, 5.83], [3.866, 1.414, 7.341], [4.836, 2.069, 10.803], [1.799, 8.8, 13.38], [5.513, 8.206, 5.216], [7.969, 2.263, 15.772], [8.765, 9.824, 6.148], [5.03, 0.634, 8.158], [2.208, 0.648, 5.392], [3.392, 9.495, 10.882], [5.433, 1.55, 12.171], [5.631, 7.109, 8.831], [9.855, 8.697, 12.264], [8.978, 1.799, 9.498], [8.962, 6.721, 6.34], [6.335, 5.706, 14.349], [8.94, 5.704, 7.619], [10.147, 10.12, 5.304], [2.433, 6.496, 11.248], [7.987, 1.631, 8.135], [7.657, 6.452, 5.369], [0.04, 3.918, 8.777], [5.44, 9.821, 7.266], [5.764, 9.775, 5.659], [8.961, 4.293, 8.416], [4.98, 9.501, 11.342], [6.448, 8.769, 11.206], [1.033, 1.412, 8.688], [3.611, 1.467, 5.74], [2.461, 5.691, 5.228], [7.044, 6.199, 13.014], [8.666, 0.412, 7.338], [9.353, 9.976, 11.43], [1.766, 6.825, 7.474], [1.085, 10.298, 8.954], [6.324, 6.992, 7.413], [8.025, 4.489, 9.706], [2.09, 1.802, 11.62], [6.371, 1.542, 8.208], [6.106, 6.777, 5.808], [10.388, 9.997, 10.073], [8.414, 3.063, 7.486], [5.112, 5.533, 5.404], [2.536, 9.773, 9.499], [1.471, 6.856, 5.865], [6.419, 8.18, 9.697], [0.967, 6.739, 11.873], [4.819, 0.511, 5.064], [3.262, 5.555, 12.27], [8.879, 8.308, 6.745], [6.795, 5.05, 11.894], [3.632, 4.993, 7.451], [3.628, 3.132, 5.418], [3.114, 7.952, 11.18], [2.632, 0.224, 11.776], [0.538, 7.864, 12.976], [6.576, 7.632, 12.351], [1.202, 9.896, 5.81], [1.726, 8.403, 5.331], [6.565, 4.624, 10.38], [1.096, 9.805, 7.415], [4.09, 7.516, 8.494], [7.354, 10.024, 5.332], [5.772, 3.228, 10.242], [0.714, 2.343, 10.968], [10.536, 2.403, 9.478], [10.402, 6.494, 5.598], [4.711, 9.451, 21.326], [9.967, 9.446, 21.338], [5.857, 0.698, 21.76], [3.919, 9.512, 17.612], [1.765, 1.928, 13.226], [0.931, 2.446, 19.941], [2.681, 9.787, 15.997], [6.183, 5.95, 19.941], [5.853, 4.201, 21.755], [1.624, 5.432, 16.077], [4.707, 5.947, 21.325], [8.713, 2.446, 19.755], [6.227, 0.862, 16.08], [2.048, 0.698, 20.223], [7.35, 4.265, 18.015], [0.855, 0.036, 16.878], [4.258, 6.434, 16.047], [8.51, 5.816, 17.626], [0.934, 9.448, 19.943], [8.708, 5.95, 19.754], [2.301, 0.549, 18.172], [10.472, 2.918, 14.506], [6.7, 0.844, 14.011], [2.043, 7.697, 20.219], [5.065, 4.711, 15.472], [3.698, 2.524, 17.526], [7.566, 7.561, 18.104], [3.417, 0.703, 21.698], [2.385, 10.483, 14.159], [0.61, 7.692, 21.753], [2.999, 5.936, 17.431], [5.853, 7.698, 21.756], [3.75, 4.192, 14.125], [7.522, 0.788, 18.008], [8.671, 0.698, 21.716], [9.068, 1.073, 14.443], [4.708, 2.447, 21.328], [4.436, 4.409, 17.466], [3.456, 5.944, 19.736], [0.435, 0.254, 14.885], [2.045, 4.196, 20.22], [3.462, 9.459, 19.738], [4.383, 0.495, 14.082], [6.188, 9.451, 19.946], [8.598, 2.589, 17.63], [8.624, 6.303, 13.352], [3.414, 4.199, 21.694], [9.965, 2.444, 21.338], [0.928, 5.945, 19.938], [10.489, 7.246, 14.369], [8.668, 7.698, 21.711], [7.299, 4.198, 20.237], [0.61, 4.195, 21.755], [7.755, 9.739, 11.113], [3.461, 2.446, 19.737], [2.342, 2.251, 16.064], [3.414, 7.7, 21.688], [10.082, 9.165, 17.379], [8.142, 9.372, 17.477], [2.642, 7.837, 18.076], [9.962, 5.944, 21.337], [8.239, 10.185, 15.642], [8.667, 4.197, 21.711], [8.717, 9.456, 19.755], [0.942, 3.672, 16.441], [0.614, 0.695, 21.758], [8.81, 6.334, 15.759], [7.303, 0.699, 20.24], [4.784, 0.858, 17.695], [6.187, 2.448, 19.947], [7.298, 7.699, 20.238], [2.069, 3.977, 18.13], [9.393, 0.724, 12.471], [1.042, 3.067, 13.695], [2.874, 4.68, 13.243], [5.815, 9.4, 16.751], [1.539, 4.26, 13.293], [10.338, 1.74, 17.176], [5.251, 2.631, 15.974], [9.822, 4.28, 17.503], [9.289, 6.611, 14.515], [5.489, 0.946, 13.4]]}, "run_times": ["melt and quench of 2 cells with the learned potential PET-MAD, 64 runs (154 atoms): 2,157 to 5,452 s each on 4 vCPUs (AMD EPYC, Intel Xeon).", "r²SCAN relaxation, 128 runs (154 atoms): 102 to 802 s each on 16 vCPUs (AMD EPYC, Intel Xeon).", "HSE06 single point, 4 runs (154 atoms): 323 to 417 s each on 16 vCPUs (AMD EPYC)."]}